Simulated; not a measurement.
{"material": "amorphous Hf₀.₉Ti₀.₁O₂ on monolayer WSe₂", "family": "amorphous insulators on monolayer channels", "design": {"channel": "WSe2", "host": "Hf", "guest": "Ti", "share": 0.1, "nitrogen": 0}, "what": "one cell of amorphous Hf₀.₉Ti₀.₁O₂", "formula": "Hf30Ti3O66", "method": "Quenched from the melt with the learned potential PET-MAD, which also gave the vibrations, and relaxed with its cell in r²SCAN (our DFT code). The gap with vibrations is from one snapshot, so its difference from the gap at rest is noisy. A gap is at Γ. It passes over one filled level for every 20 anions, and up to as many empty ones that are spread over fewer than ten atoms. The optical permittivity is from r²SCAN in VASP.", "check_against_measurements": {"summary": "This method failed its check, against 20 barriers for holes by photoemission on MoS₂ and WS₂ of one or more layers. A change of insulator was 1.31 eV off (root mean square), where 0.5 was allowed and predicting no change gives 1.28. The values were 1.0 eV off, and the worst, one each of TiO₂ and ZnO, 2.5 eV. Three changes of channel on silica were 0.95 eV off, against 0.57. Six conduction edges by internal photoemission were from 0.4 eV too low to 1.4 eV too high. These figures are from before hydrogen was tethered to the anions in the melt. The channel's gap, which the barrier for electrons subtracts, is unchecked, as are the density, the permittivity and the bonds.", "properties": {}}, "caveats": ["By our own rule, a cell is partly crystallised if its cations' strongest Bragg peak is over half a perfect crystal's. Glassy ones have 0.15 to 0.4 of it, and some lie between.", "The hybrid's gaps of these glasses can miss those of real films by about 2 eV either way. Silica's is 9.9 eV against a measured 8.9 (Afanas'ev and Stesmans, 2000)."], "quench_ps": 14.1, "partly_crystallised": false, "density_g_cm3": 8.08, "optical_permittivity_zz": 4.014, "gap_ev": {"r2scan": 3.941, "hse06": 5.222, "dielectric_dependent_pbe0": 5.989, "dielectric_dependent_pbe0_with_vibrations": 6.001}, "cations": {"Hf": {"anions_around": 6.233, "median_bond_angstrom": 2.099}, "Ti": {"anions_around": 5.333, "median_bond_angstrom": 1.941}}, "largest_force_left_ev_angstrom": 0.05, "structure_from_learned_potential": {"lattice_angstrom": [[11.055, 0.0, 0.0], [0.0, 11.055, 0.0], [0.0, 0.0, 11.055]], "sites_fractional": [["O", 0.2336, 0.9521, 0.8156], ["O", 0.0967, 0.5499, 0.0156], ["O", 0.977, 0.9117, 0.9399], ["Hf", 0.7093, 0.6308, 0.3741], ["Hf", 0.5346, 0.7268, 0.6438], ["O", 0.8902, 0.6875, 0.0293], ["Hf", 0.6739, 0.1597, 0.6064], ["Hf", 0.5711, 0.2455, 0.2419], ["O", 0.2774, 0.4018, 0.9444], ["O", 0.507, 0.0865, 0.6023], ["Hf", 0.368, 0.8673, 0.1512], ["O", 0.7702, 0.4719, 0.4828], ["O", 0.0076, 0.3334, 0.8357], ["Hf", 0.1065, 0.3545, 0.0039], ["O", 0.7632, 0.2228, 0.956], ["O", 0.0764, 0.896, 0.163], ["O", 0.832, 0.5448, 0.2567], ["Ti", 0.143, 0.5756, 0.3173], ["O", 0.4215, 0.2411, 0.8094], ["O", 0.0658, 0.042, 0.6236], ["Hf", 0.312, 0.7417, 0.4534], ["Hf", 0.8592, 0.0618, 0.9619], ["O", 0.05, 0.2808, 0.5353], ["O", 0.2205, 0.1907, 0.7358], ["O", 0.2075, 0.8399, 0.5961], ["O", 0.949, 0.2169, 0.324], ["O", 0.2981, 0.3054, 0.4608], ["O", 0.2955, 0.0764, 0.5297], ["Hf", 0.5806, 0.2096, 0.9115], ["O", 0.8289, 0.9129, 0.2417], ["Hf", 0.8326, 0.3724, 0.872], ["O", 0.4958, 0.9469, 0.2613], ["Hf", 0.0476, 0.2111, 0.6966], ["O", 0.6887, 0.0888, 0.2381], ["Hf", 0.2792, 0.767, 0.7581], ["Hf", 0.2834, 0.5767, 0.0189], ["Hf", 0.3679, 0.2158, 0.6213], ["O", 0.9822, 0.961, 0.408], ["O", 0.4616, 0.3958, 0.305], ["Hf", 0.8469, 0.3673, 0.3548], ["O", 0.9356, 0.8253, 0.6733], ["O", 0.5268, 0.5824, 0.4116], ["Hf", 0.4426, 0.0049, 0.4354], ["Hf", 0.1527, 0.9774, 0.478], ["Hf", 0.4248, 0.4439, 0.4895], ["Hf", 0.0614, 0.7691, 0.0184], ["O", 0.4523, 0.82, 0.786], ["O", 0.9446, 0.0891, 0.8017], ["O", 0.1606, 0.104, 0.3274], ["O", 0.7987, 0.5182, 0.7774], ["O", 0.3731, 0.7197, 0.2714], ["O", 0.2519, 0.5199, 0.1996], ["O", 0.2508, 0.7559, 0.0468], ["O", 0.3562, 0.6699, 0.618], ["O", 0.0399, 0.6621, 0.202], ["O", 0.6643, 0.0806, 0.7893], ["Hf", 0.8328, 0.0769, 0.3513], ["Hf", 0.1217, 0.0897, 0.1458], ["O", 0.4917, 0.1624, 0.3769], ["O", 0.7511, 0.0031, 0.5159], ["Hf", 0.5869, 0.9224, 0.8683], ["O", 0.7596, 0.2214, 0.4522], ["O", 0.6918, 0.6771, 0.5609], ["O", 0.1351, 0.2843, 0.1736], ["O", 0.4527, 0.5577, 0.0934], ["O", 0.4698, 0.0493, 0.9141], ["O", 0.2818, 0.0166, 0.078], ["O", 0.6693, 0.8403, 0.719], ["O", 0.5548, 0.3215, 0.5792], ["O", 0.1149, 0.7535, 0.8385], ["O", 0.3425, 0.4049, 0.6559], ["O", 0.2918, 0.9102, 0.3684], ["O", 0.5977, 0.3857, 0.8573], ["O", 0.8501, 0.7455, 0.4208], ["O", 0.6539, 0.7427, 0.25], ["O", 0.7176, 0.3444, 0.2419], ["O", 0.5363, 0.5431, 0.6856], ["Hf", 0.9719, 0.8162, 0.2983], ["Hf", 0.0449, 0.9244, 0.7683], ["O", 0.043, 0.4492, 0.3468], ["O", 0.1274, 0.7296, 0.3956], ["O", 0.1483, 0.1739, 0.9721], ["O", 0.774, 0.2927, 0.7007], ["Hf", 0.6953, 0.4577, 0.6476], ["O", 0.7191, 0.9494, 0.9987], ["Hf", 0.4227, 0.4392, 0.81], ["Hf", 0.2954, 0.0998, 0.8939], ["Ti", 0.4195, 0.5534, 0.2494], ["Hf", 0.6529, 0.9057, 0.1749], ["O", 0.4802, 0.833, 0.5044], ["O", 0.9478, 0.1048, 0.1046], ["O", 0.9158, 0.41, 0.0377], ["O", 0.3432, 0.607, 0.8479], ["Hf", 0.1346, 0.2788, 0.3729], ["O", 0.5162, 0.2286, 0.0751], ["O", 0.5143, 0.8513, 0.0462], ["Ti", 0.9254, 0.5606, 0.1153], ["Hf", 0.7945, 0.8341, 0.5782], ["O", 0.2857, 0.5538, 0.419]]}, "structure_after_r2scan": {"lattice_angstrom": [[10.98, 0.188, 0.105], [0.188, 11.323, 0.166], [0.105, 0.166, 10.841]], "sites_fractional": [["O", 0.2268, 0.9536, 0.8216], ["O", 0.101, 0.5459, 0.0245], ["O", 0.9751, 0.914, 0.9502], ["Hf", 0.7159, 0.6318, 0.3782], ["Hf", 0.5332, 0.7224, 0.6472], ["O", 0.8957, 0.6892, 0.0269], ["Hf", 0.6754, 0.152, 0.5995], ["Hf", 0.5712, 0.2463, 0.2368], ["O", 0.2807, 0.4039, 0.9468], ["O", 0.5077, 0.0841, 0.5977], ["Hf", 0.3677, 0.8653, 0.1516], ["O", 0.7628, 0.465, 0.4811], ["O", 0.0067, 0.3331, 0.8375], ["Hf", 0.1082, 0.3574, 0.0015], ["O", 0.7592, 0.2168, 0.9598], ["O", 0.0888, 0.8965, 0.1651], ["O", 0.8332, 0.5409, 0.2558], ["Ti", 0.1476, 0.5789, 0.3239], ["O", 0.4152, 0.239, 0.8081], ["O", 0.0541, 0.05, 0.6241], ["Hf", 0.3075, 0.7463, 0.4573], ["Hf", 0.858, 0.0593, 0.9788], ["O", 0.0488, 0.2863, 0.5345], ["O", 0.2136, 0.189, 0.734], ["O", 0.2018, 0.8491, 0.6024], ["O", 0.9541, 0.2251, 0.3234], ["O", 0.3016, 0.3103, 0.4577], ["O", 0.2946, 0.0785, 0.5319], ["Hf", 0.5766, 0.2018, 0.9056], ["O", 0.8311, 0.9102, 0.2385], ["Hf", 0.8303, 0.3658, 0.8814], ["O", 0.4938, 0.9434, 0.2595], ["Hf", 0.038, 0.2135, 0.6975], ["O", 0.6879, 0.0881, 0.2239], ["Hf", 0.278, 0.7709, 0.7672], ["Hf", 0.2887, 0.5742, 0.0218], ["Hf", 0.3658, 0.2159, 0.6164], ["O", 0.9869, 0.9687, 0.3997], ["O", 0.4696, 0.3996, 0.306], ["Hf", 0.8402, 0.3653, 0.3465], ["O", 0.9289, 0.8391, 0.6758], ["O", 0.5325, 0.5812, 0.4062], ["Hf", 0.4418, 0.0036, 0.4351], ["Hf", 0.1519, 0.9882, 0.4813], ["Hf", 0.4296, 0.4462, 0.4928], ["Hf", 0.0649, 0.7734, 0.0245], ["O", 0.4508, 0.8184, 0.7919], ["O", 0.9463, 0.0924, 0.8174], ["O", 0.1686, 0.1132, 0.3305], ["O", 0.7897, 0.505, 0.7787], ["O", 0.3712, 0.7209, 0.2726], ["O", 0.2608, 0.5237, 0.207], ["O", 0.2579, 0.7529, 0.0377], ["O", 0.3528, 0.6778, 0.6246], ["O", 0.0413, 0.668, 0.2048], ["O", 0.6641, 0.0772, 0.784], ["Hf", 0.8392, 0.0827, 0.329], ["Hf", 0.1247, 0.0928, 0.1521], ["O", 0.4858, 0.1566, 0.3667], ["O", 0.7494, 0.0009, 0.5062], ["Hf", 0.5855, 0.9193, 0.8668], ["O", 0.7526, 0.2167, 0.4364], ["O", 0.6919, 0.6802, 0.5609], ["O", 0.1374, 0.2885, 0.172], ["O", 0.461, 0.5607, 0.0914], ["O", 0.4675, 0.0474, 0.9106], ["O", 0.2827, 0.0166, 0.0796], ["O", 0.6658, 0.8352, 0.7185], ["O", 0.5529, 0.312, 0.5788], ["O", 0.1091, 0.7571, 0.841], ["O", 0.3342, 0.4026, 0.6547], ["O", 0.2892, 0.9123, 0.3694], ["O", 0.595, 0.3742, 0.8432], ["O", 0.8563, 0.7437, 0.4223], ["O", 0.6592, 0.7438, 0.2513], ["O", 0.72, 0.3403, 0.2259], ["O", 0.5283, 0.5324, 0.6666], ["Hf", 0.9789, 0.8206, 0.3041], ["Hf", 0.0396, 0.9294, 0.7705], ["O", 0.0506, 0.4554, 0.3468], ["O", 0.1269, 0.7286, 0.403], ["O", 0.1444, 0.1758, 0.9771], ["O", 0.7834, 0.2803, 0.6956], ["Hf", 0.6919, 0.4387, 0.6512], ["O", 0.718, 0.9496, 0.9959], ["Hf", 0.4165, 0.4339, 0.8055], ["Hf", 0.2903, 0.0974, 0.8923], ["Ti", 0.4296, 0.5577, 0.2516], ["Hf", 0.6541, 0.9043, 0.1749], ["O", 0.4796, 0.832, 0.5075], ["O", 0.9419, 0.0977, 0.1307], ["O", 0.9162, 0.4148, 0.0384], ["O", 0.3475, 0.6033, 0.8467], ["Hf", 0.1383, 0.2863, 0.3714], ["O", 0.5099, 0.2297, 0.0712], ["O", 0.5172, 0.849, 0.0455], ["Ti", 0.9333, 0.5636, 0.1143], ["Hf", 0.791, 0.8352, 0.5755], ["O", 0.2911, 0.5603, 0.428]]}, "run_times": ["r²SCAN and HSE06 on the channel in our DFT code, 2 runs (3 to 12 atoms): 24 to 45 s each on 16 vCPUs (AMD EPYC, Intel Xeon).", "melt, quench and vibrations of the glass with PET-MAD, 6 runs (99 atoms): 1,401 to 1,451 s each on 4 vCPUs (AMD EPYC).", "r²SCAN relaxation of the glass in our DFT code, 6 runs (99 atoms): 182 to 562 s each on 16 vCPUs (AMD EPYC).", "levels of the glass in our DFT code, once with HSE06 and twice with dielectric-dependent PBE0, 6 runs (99 atoms): 435 to 839 s each on 16 vCPUs (AMD EPYC, Intel Xeon).", "melt and quench of the film with PET-MAD, 16 runs (132 atoms): 1,565 to 3,953 s each on 4 vCPUs (AMD EPYC).", "relaxation of the sheet on the film with PET-MAD and D3, 16 runs (168 atoms): 408 to 950 s each on 4 vCPUs (AMD EPYC).", "r²SCAN+rVV10 relaxation of the stack in our DFT code, 16 runs (168 atoms): 95 to 374 s each on 16 vCPUs (AMD EPYC, Intel Xeon)."]}